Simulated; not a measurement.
{"series": "Core levels after adsorption of N2H4 on monoclinic HfO₂(001)", "what_changes": "how the surface is ended", "about": "These values are gathered from the members' own records, and the series may have further members that aren't given here. A pair of members is compared in the methods that have both. The methods disagree on it if two put it in opposite orders, each by more than any stated margin, and it's otherwise too close to tell if one is within that margin. Signs are counted likewise. A percentage is null where the mean size is within the margin. Agreement between methods doesn't show that they're right.", "quantities": [{"quantity": "N 1s binding energy from the clean face's vacuum level, in eV", "methods_and_checks": ["Plane-wave PAW DFT in VASP 6.6.1, as the difference of total energies with and without a core hole, corrected on a surface for the hole's periodic images. Each functional takes the same structure, which r²SCAN+rVV10 in our DFT code relaxed, mostly from a learned potential's proposal. Each element's binding energies are tied to one measured line, so the functionals' agreement on their size shows little, and it's their changes between members that test them. The runs have a frozen core, and on our test molecules r²SCAN's 2p shifts of Al, Si, P and S were on average 6 to 7% larger than all-electron PySCF's, by up to 0.6 eV, and some metals' were off by as large a share or more. A small shift whose initial- and final-state parts nearly cancel can be off by a larger one. A member with unlike atoms of an element gives the sort that its note names. Unless the quantity names an element, that atom can be of another element from one member to the next, as the one that binds comes first. Outside metals each face has its own zero, its vacuum level, so a change of binding energy between faces includes that of their potentials, and spectra wouldn't show it as it stands. Members can differ in their site and coverage, and their own records have the known errors."], "members": [{"member": "bare monoclinic HfO₂(001)", "note": "1s of N in N2H4, bonded to 2 H and N, and to Hf of the surface; its sort is unchecked against measurements", "r²SCAN": 407.01, "HSE06": 407.09, "PBEsol": 406.96}, {"member": "fluorinated monoclinic HfO₂(001), with 7.6 bridging F per nm²", "note": "1s of N in N2H4, bonded to 2 H and N, and to Hf of the surface; its sort is unchecked against measurements", "r²SCAN": 407.12, "HSE06": 407.21, "PBEsol": 407.07}, {"member": "aminated monoclinic HfO₂(001), with 3.8 bridging NH₂ and 3.8 bridging OH per nm²", "note": "1s of N in N2H4, bonded to 2 H and N, and to Hf of the surface; its sort is unchecked against measurements", "r²SCAN": 405.37, "HSE06": 405.45, "PBEsol": 405.33}, {"member": "hydroxylated monoclinic HfO₂(001), with 7.6 bridging OH per nm²", "note": "1s of N in N2H4, bonded to 2 H and N, and to Hf of the surface; the mean of 1 at 405.74 and 1 at 406.28 in r²SCAN; its sort is unchecked against measurements", "r²SCAN": 406.01, "HSE06": 406.1, "PBEsol": 405.98}], "agreement": {"margin": 0.1, "all methods": {"on_each_member's_sign": {"agree": 4, "disagree": 0}, "on_each_pair's_order": {"agree": 6, "disagree": 0}}, "HSE06 against r²SCAN": {"on_each_member's_sign": {"agree": 4, "disagree": 0}, "on_each_pair's_order": {"agree": 6, "disagree": 0}, "mean_difference": 0.085, "mean_absolute_difference_as_percent_of_the_mean_size": 0.0, "mean_absolute_difference_in_changes_between_members_as_percent_of_their_mean_size": 0.6}, "PBEsol against r²SCAN": {"on_each_member's_sign": {"agree": 4, "disagree": 0}, "on_each_pair's_order": {"agree": 6, "disagree": 0}, "mean_difference": -0.0425, "mean_absolute_difference_as_percent_of_the_mean_size": 0.0, "mean_absolute_difference_in_changes_between_members_as_percent_of_their_mean_size": 1.1}}}, {"quantity": "shift from free N2H4's N bonded to 2 H and N, in eV", "methods_and_checks": ["Plane-wave PAW DFT in VASP 6.6.1, as the difference of total energies with and without a core hole, corrected on a surface for the hole's periodic images. Each functional takes the same structure, which r²SCAN+rVV10 in our DFT code relaxed, mostly from a learned potential's proposal. Each element's binding energies are tied to one measured line, so the functionals' agreement on their size shows little, and it's their changes between members that test them. The runs have a frozen core, and on our test molecules r²SCAN's 2p shifts of Al, Si, P and S were on average 6 to 7% larger than all-electron PySCF's, by up to 0.6 eV, and some metals' were off by as large a share or more. A small shift whose initial- and final-state parts nearly cancel can be off by a larger one. A member with unlike atoms of an element gives the sort that its note names. Unless the quantity names an element, that atom can be of another element from one member to the next, as the one that binds comes first. Outside metals each face has its own zero, its vacuum level, so a change of binding energy between faces includes that of their potentials, and spectra wouldn't show it as it stands. Members can differ in their site and coverage, and their own records have the known errors."], "members": [{"member": "bare monoclinic HfO₂(001)", "note": "1s of N in N2H4, bonded to 2 H and N, and to Hf of the surface; counted from free N2H4's N bonded to 2 H and N; its sort is unchecked against measurements", "r²SCAN": 1.05, "HSE06": 1.1, "PBEsol": 0.96}, {"member": "fluorinated monoclinic HfO₂(001), with 7.6 bridging F per nm²", "note": "1s of N in N2H4, bonded to 2 H and N, and to Hf of the surface; counted from free N2H4's N bonded to 2 H and N; its sort is unchecked against measurements", "r²SCAN": 1.16, "HSE06": 1.22, "PBEsol": 1.06}, {"member": "aminated monoclinic HfO₂(001), with 3.8 bridging NH₂ and 3.8 bridging OH per nm²", "note": "1s of N in N2H4, bonded to 2 H and N, and to Hf of the surface; counted from free N2H4's N bonded to 2 H and N; its sort is unchecked against measurements", "r²SCAN": -0.59, "HSE06": -0.54, "PBEsol": -0.67}, {"member": "hydroxylated monoclinic HfO₂(001), with 7.6 bridging OH per nm²", "note": "1s of N in N2H4, bonded to 2 H and N, and to Hf of the surface; the mean of 1 at -0.22 and 1 at 0.32 in r²SCAN; counted from free N2H4's N bonded to 2 H and N; its sort is unchecked against measurements", "r²SCAN": 0.05, "HSE06": 0.11, "PBEsol": -0.03}], "agreement": {"margin": 0.1, "all methods": {"on_each_member's_sign": {"agree": 3, "disagree": 0, "too_close_to_tell": 1}, "on_each_pair's_order": {"agree": 5, "disagree": 0, "too_close_to_tell": 1}}, "HSE06 against r²SCAN": {"on_each_member's_sign": {"agree": 3, "disagree": 0, "too_close_to_tell": 1}, "on_each_pair's_order": {"agree": 6, "disagree": 0}, "mean_difference": 0.055, "mean_absolute_difference_as_percent_of_the_mean_size": 7.7, "mean_absolute_difference_in_changes_between_members_as_percent_of_their_mean_size": 0.6}, "PBEsol against r²SCAN": {"on_each_member's_sign": {"agree": 3, "disagree": 0, "too_close_to_tell": 1}, "on_each_pair's_order": {"agree": 5, "disagree": 0, "too_close_to_tell": 1}, "mean_difference": -0.0875, "mean_absolute_difference_as_percent_of_the_mean_size": 12.3, "mean_absolute_difference_in_changes_between_members_as_percent_of_their_mean_size": 1.1}}}, {"quantity": "shift from the substrate's own line, of a surface atom that the species has changed, in eV", "methods_and_checks": ["Plane-wave PAW DFT in VASP 6.6.1, as the difference of total energies with and without a core hole, corrected on a surface for the hole's periodic images. Each functional takes the same structure, which r²SCAN+rVV10 in our DFT code relaxed, mostly from a learned potential's proposal. Each element's binding energies are tied to one measured line, so the functionals' agreement on their size shows little, and it's their changes between members that test them. The runs have a frozen core, and on our test molecules r²SCAN's 2p shifts of Al, Si, P and S were on average 6 to 7% larger than all-electron PySCF's, by up to 0.6 eV, and some metals' were off by as large a share or more. A small shift whose initial- and final-state parts nearly cancel can be off by a larger one. A member with unlike atoms of an element gives the sort that its note names. Unless the quantity names an element, that atom can be of another element from one member to the next, as the one that binds comes first. Outside metals each face has its own zero, its vacuum level, so a change of binding energy between faces includes that of their potentials, and spectra wouldn't show it as it stands. Members can differ in their site and coverage, and their own records have the known errors."], "members": [{"member": "bare monoclinic HfO₂(001)", "note": "4f7/2 of surface Hf bonded to 5 O, and to N of the species; its sort is unchecked against measurements", "r²SCAN": 0.15, "HSE06": 0.17, "PBEsol": 0.16}, {"member": "fluorinated monoclinic HfO₂(001), with 7.6 bridging F per nm²", "note": "4f7/2 of surface Hf bonded to 4 O and 2 F, and to N of the species; its sort is unchecked against measurements", "r²SCAN": 0.12, "HSE06": 0.12, "PBEsol": 0.12}, {"member": "aminated monoclinic HfO₂(001), with 3.8 bridging NH₂ and 3.8 bridging OH per nm²", "note": "4f7/2 of surface Hf bonded to 5 O and N, and to N of the species; its sort is unchecked against measurements", "r²SCAN": -0.19, "HSE06": -0.2, "PBEsol": -0.19}, {"member": "hydroxylated monoclinic HfO₂(001), with 7.6 bridging OH per nm²", "note": "4f7/2 of surface Hf bonded to 7 O, and to N of the species; its sort is unchecked against measurements", "r²SCAN": 0.23, "HSE06": 0.24, "PBEsol": 0.22}], "agreement": {"margin": 0.1, "all methods": {"on_each_member's_sign": {"agree": 4, "disagree": 0}, "on_each_pair's_order": {"agree": 3, "disagree": 0, "too_close_to_tell": 3}}, "HSE06 against r²SCAN": {"on_each_member's_sign": {"agree": 4, "disagree": 0}, "on_each_pair's_order": {"agree": 4, "disagree": 0, "too_close_to_tell": 2}, "mean_difference": 0.005, "mean_absolute_difference_as_percent_of_the_mean_size": 5.8, "mean_absolute_difference_in_changes_between_members_as_percent_of_their_mean_size": 7.8}, "PBEsol against r²SCAN": {"on_each_member's_sign": {"agree": 4, "disagree": 0}, "on_each_pair's_order": {"agree": 3, "disagree": 0, "too_close_to_tell": 3}, "mean_difference": 0.0, "mean_absolute_difference_as_percent_of_the_mean_size": 2.9, "mean_absolute_difference_in_changes_between_members_as_percent_of_their_mean_size": 4.7}}}]}